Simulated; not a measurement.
{"formula": "YCu3Zn2", "space_group": "P6/mmm", "property": "relaxed structure and formation energy", "method": {"name": "r²SCAN", "program": "dft", "known_error": "On alloys and other crystals with few anions or none in our tests, it missed measured formation enthalpies by 0.05 eV per atom and volumes by 1.5% on average. Its competing phases and elements may have used any of our builds. Put on one zero, their energies agreed within 0.13 meV per atom in nine of ten, but about one magnetic run in fifty ended in another state."}, "notes": ["A learned potential took the relaxation's first steps, and DFT finished it. No distortion of lower symmetry was looked for, except any that an order of spins or orbitals brings, so the crystal may be unstable against one.", "The hull is built from a list of measured and predicted phases of these elements, in the same method. Most of those were relaxed by a learned potential and then loosely by DFT, which in a few left the potential's cell as it was.", "In our tests the cohesive energies of 22 transition metals missed by 0.4 eV per atom on average, and a compound carries its elements' errors in proportion.", "The states at the Fermi level are averaged over about 0.1 eV.", "The formation energy is relative to hcp Y (ferromagnetic in r²SCAN, unlike the real metal; the moments lower that metal by about 40 meV per Y atom), fcc Cu and hcp Zn."], "values": {"formation_energy_eV_per_atom": -0.257, "energy_above_hull_meV_per_atom": 38, "cohesive_energy_eV_per_atom": 3.38, "band_gap_eV": 0.0, "states_at_fermi_level_per_eV_per_atom": 0.51, "unenhanced_sommerfeld_coefficient_mJ_per_K2_per_mol_of_atoms": 1.2, "density_g_per_cm3": 7.4, "volume_Å3_per_atom": 15.35, "magnetic_order": "none", "dimensions_of_bonding": 3, "is_polar": false, "nearest_neighbours_Å": {"Cu–Zn": 2.5, "Y–Zn": 2.97}, "neighbours": {"Y": "6 Zn at 2.97 Å and 12 Cu at 3.26 Å", "Cu": "4 Zn at 2.50 Å, 4 Cu at 2.58 Å and 4 Y at 3.26 Å [icosahedron]", "Zn": "6 Cu at 2.50 Å, 3 Y at 2.97 Å and 3 Zn at 2.97 Å"}, "lowest_mixture_of_other_formulas": [{"formula": "Y2Cu5Zn5", "space_group": "Pmmm", "share_of_atoms": 0.5, "formation_energy_eV_per_atom": -0.319, "structure_is_by_analogy": true}, {"formula": "Y2Cu7Zn3", "space_group": "P2/m", "share_of_atoms": 0.5, "formation_energy_eV_per_atom": -0.27, "structure_is_by_analogy": true}], "energy_above_that_mixture_meV_per_atom": 38}, "structure": {"cell": {"a": 5.151, "c": 4.008}, "sites": [["Y", "1a", 0, 0, 0], ["Cu", "3g", 0.5, 0, 0.5], ["Zn", "2c", "1/3", "2/3", 0]], "relaxed_in": "r²SCAN", "before_relaxation": {"source": "a calculated one from the Alexandria database", "space_group": "P6/mmm", "cell": {"a": 5.223, "c": 4.041}, "sites": [["Y", "1a", 0, 0, 0], ["Cu", "3g", 0.5, 0, 0.5], ["Zn", "2c", "1/3", "2/3", 0]]}}, "notes_on_the_results": {"notes": ["Another structure of this formula, one built by analogy with a form of CeCu₃Al₂, in space group Cmmm, lies 38 meV per atom below the crystal. That structure has a formation energy of −0.295 eV per atom and 15.3 Å³ per atom, and is listed with 6 atoms in its primitive cell. On its own mesh of k-points, that structure's gap is zero in r²SCAN.", "No lower state came from starting with parallel or opposed spins."]}, "run_times": {"relaxation_and_ground_state": ["The learned potential PET-MAD, first guess at the structure, which DFT may not use (6 atoms): 13 s on 4 vCPUs (AMD EPYC).", "r²SCAN single point, 11 runs: from 7 s (6 atoms, 441 k-points, light settings) to 65 s (12 atoms, 216 k-points, spin-polarised, light settings) on 4 vCPUs (Intel Xeon), summing to 3.3 min.", "r²SCAN single point (12 atoms, 240 k-points, spin-polarised, light settings): 7 s on 16 vCPUs (AMD EPYC).", "r²SCAN relaxation (6 atoms, 576 k-points, 5 steps): 15 s on 4 vCPUs (Intel Xeon).", "r²SCAN relaxation (6 atoms, 1,300 k-points, 4 steps): 6 s on 16 vCPUs (AMD EPYC).", "r²SCAN single point with band energies (6 atoms, 640 k-points, bands at 209 k-points): 19 s on 4 vCPUs (Intel Xeon).", "Together these used 20 vCPU-minutes."]}}